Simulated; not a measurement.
{"film": "hydrogenated amorphous silicon carbonitride (SiCN:H) with 39% H", "guest": "Sc", "method": "Plane-wave PAW DFT in our DFT code, at Γ, in fixed periodic cells with one added atom of the guest. Many starts were proposed by a learned potential, and r²SCAN found every structure here, with a cutoff of 330 eV, coarse grids and a held total spin. Energies are single points at those structures, with a free spin and the program's search for lower electronic states, in r²SCAN, r²SCAN+rVV10 and PBEsol at 570 eV, and in HSE06 and DD-PBE0 at 510 eV. (The cutoffs are smooth, and the program's warnings quote their upper ends, 10% higher.) Another method may prefer another site, spin or path than r²SCAN's. DD-PBE0 is PBE0 with 1/ε∞ of exact exchange, here 0.3. A full shell with a wide gap was tested for a magnetic state only in r²SCAN. There is no spin–orbit coupling, and no thermal or zero-point term. A cell's highest filled and lowest empty Kohn–Sham levels are given where they lie at the guest, shifted for its images, which can put them outside the gap.", "cells": "The film is modelled by 5 periodic cells, with no surface, which were chosen from 12 for a low energy and a wide gap. Each was built from chosen groups, with no dangling bond, by Wooten, Winer and Weaire's bond switching on our own rough springs, at a chosen 1.9 g/cm³, so its chemistry is assumed, and a deposited film has more defects. The learned potential PET-MAD-S 1.6 then relaxed each, with or without a brief anneal, and kept whichever of 50 or more local disturbances lowered it, and r²SCAN+rVV10 relaxed it to zero stress. This record uses 4 of them.", "check_against_measurements": "We found no measured energy of solution or charge level to check these against. Ten ions' bonds in silica, two silicate glasses and As₂Se₃ were a mean of 3.7% from those in X-ray absorption, and mostly too long, which missed our mark of 3%. The measured ions have compensating charges nearby, which these lack, and six are in a glass of another composition.", "known_errors": "Cells scatter by a median 0.14 eV, and in 10 trials another seed's first search moved the stablest energy by a mean of 0.15 eV (each about 6% of a typical one), and at worst by 0.65 eV. In cells four times as large, 9 energies at charge +1 moved by a mean of 0.02 eV (about 1%), 16 at +2 by 0.10 eV (2%), and 10 at higher charges by 0.25 eV (5%), and at worst by 0.53 eV. About a tenth of charged sites have a potential that is centred away from the guest, and can be further off. VASP's r²SCAN, at the same structures, differed from 21 energies of solution by a mean of 0.04 eV (1.5%). A search twice as hard found a site over 0.1 eV lower for 16 of 81 charges, and ended that much higher for 3. Real films have rarer and deeper sites, and other defects, than a few small cells do, and their density may differ.", "film_alone": {"atoms_in_a_cell": {"Si": 36, "N": 22, "C": 28, "H": 54}, "density_g_per_cm3": 1.89, "r²SCAN_permittivity_at_Γ_as_a_median_of_three_cells": {"static": 4.92, "optical": 3.31}, "gap_at_Γ_eV": {"r²SCAN": 4.04, "r²SCAN+rVV10": 3.95, "PBEsol": 3.52, "HSE06": 4.76, "DD-PBE0": 5.89}}, "definitions": "An energy of solution is that of moving one atom from its own crystal (hcp Sc, relaxed in each semilocal method on a dense mesh), or from the vacuum, to the lowest site found in a cell. Any electrons go to or from the middle of that method's gap. A real contact sets another Fermi level, and each eV higher adds the charge × 1 eV, so a negative energy needn't mean that the metal dissolves. A charge is the whole cell's, and needn't be the guest's oxidation state. Its images are corrected by Kumagai and Oba's scheme. Charges from 0 to +3 were tried. A learned potential relaxed over 100 starts in a cell, in its voids and its bonds, and at each charge r²SCAN relaxed the lowest few and some others. In cell 4 r²SCAN also started from low sites found there for Cu. The guest replaces no atom, so a slow reaction with the film could end lower. A charge has values only if r²SCAN leaves no loose electron, hole or spin in the film in at least half of the cells, though the film's own bonds may take up or give a pair of electrons. A level under 0 or over the gap lies in a band. Two of the film's atoms count as bonded up to 0.33 Å over their covalent radii's sum, unless both are Si, Ge, B or P and they share two or more N, O or C neighbours. A bond is listed as broken or made only if their distance also changes by over 0.5 Å, and a metal's contacts with metals, Si or Ge aren't listed.", "stablest_charge_at_mid-gap": {"r²SCAN": "+1", "r²SCAN+rVV10": "+1", "PBEsol": "+1", "HSE06": "+1", "DD-PBE0": "+1"}, "its_mean_energy_of_solution_eV": {"from_its_crystal": {"r²SCAN": -0.83, "r²SCAN+rVV10": -0.98, "PBEsol": -0.73}, "from_the_free_atom": {"r²SCAN": -4.84, "r²SCAN+rVV10": -5.17, "PBEsol": -5.26, "HSE06": -4.44, "DD-PBE0": -4.45}}, "references'_moments_μB": {"the_free_atom": 1.0, "an_atom_of_its_crystal": {"r²SCAN": 0.7, "r²SCAN+rVV10": 0.7, "PBEsol": 0.0}}, "mean_charge_levels_over_the_valence_edge_eV": {"r²SCAN": {"+3/+1": 0.06, "+1/0": 2.65}, "r²SCAN+rVV10": {"+3/+1": 0.07, "+1/0": 2.62}, "PBEsol": {"+3/+1": 0.02, "+1/0": 2.43}, "HSE06": {"+3/+1": 0.65, "+1/0": 3.22}, "DD-PBE0": {"+3/+1": 1.24, "+1/0": 3.84}}, "methods_agree_on": {"the_stablest_charge": true, "the_sign_from_its_crystal": true, "the_sign_from_the_free_atom": true}, "by_charge": {"0": {"mean_from_its_crystal_eV": {"r²SCAN": -0.2, "r²SCAN+rVV10": -0.33, "PBEsol": -0.06}, "mean_from_the_free_atom_eV": {"r²SCAN": -4.21, "r²SCAN+rVV10": -4.52, "PBEsol": -4.6, "HSE06": -3.6, "DD-PBE0": -3.56}, "r²SCAN_lowest_sites": {"cell 1": {"from_its_crystal_eV": -0.08, "film's_bonds_changed": {"broken": {"Si–C": 1, "Si–H": 1, "N–H": 1}, "made": {"Si–H": 2}}, "neighbours_Å": "H 1.97, N 2.20, C 2.27, N 2.49, N 2.53, N 2.54", "guest's_Bader_charge_e": 1.58, "cell's_moment_μB": 1.0, "guest's_Hirshfeld_moment_μB": 0.56, "highest_filled_level": {"over_the_film's_valence_edge_eV": 2.77, "share_on_the_guest": 0.47}, "atoms_within_3.6_Å_of_the_guest_xyz": "H -1.19 0.81 -1.35; N 2.06 0.68 0.39; C -0.12 -1.50 -1.70; N -2.36 -0.78 0.18; N 1.01 -1.53 1.75; N 1.08 1.20 -1.97; H 0.95 -2.18 0.96; H -0.87 0.03 2.60; Si -2.48 0.05 -1.35; H 0.77 -2.15 -1.69; H -2.25 -1.78 0.06; Si 0.43 -0.14 -2.85; Si 2.41 -0.43 1.59; H -1.05 2.10 1.93; Si 2.39 1.69 -0.93; H 0.57 2.01 -2.31; C -1.77 -0.46 2.97; Si -3.13 -0.37 1.68"}, "cell 2": {"from_its_crystal_eV": -0.19, "film's_bonds_changed": {"broken": {"Si–N": 1, "N–H": 1}, "made": {"Si–H": 1}}, "neighbours_Å": "N 2.05, N 2.22, N 2.25, H 2.29, N 2.29, C 2.67, Si 2.79", "guest's_Bader_charge_e": 1.67, "cell's_moment_μB": 1.0, "guest's_Hirshfeld_moment_μB": 0.48, "highest_filled_level": {"over_the_film's_valence_edge_eV": 2.85, "share_on_the_guest": 0.45}, "atoms_within_3.6_Å_of_the_guest_xyz": "N 0.38 2.02 0.05; N 0.50 0.10 -2.16; N 2.23 -0.33 -0.05; H 0.47 -2.19 0.47; N -2.20 0.43 -0.50; C -0.38 -2.08 1.15; H -1.33 -2.02 0.61; Si 0.62 1.94 1.71; C -0.92 0.91 2.33; Si 2.16 -0.40 -1.70; Si -0.25 -0.85 2.65; H -2.79 -0.38 -0.35; H 0.10 -0.56 -2.82; Si -2.36 1.34 1.12; H -1.46 -1.95 -1.73; Si 0.19 1.74 -2.72; N 2.24 1.38 2.13; Si 3.26 0.42 1.05; H -0.43 -3.03 1.67; N -1.34 2.37 -2.22; Si 1.24 3.28 -0.66"}, "cell 3": {"from_its_crystal_eV": -0.39, "film's_bonds_changed": {"broken": {"Si–N": 2, "N–H": 1}, "made": {"Si–N": 1, "Si–H": 1}}, "neighbours_Å": "H 2.06, N 2.09, N 2.17, N 2.19, N 2.38", "guest's_Bader_charge_e": 1.5, "cell's_moment_μB": 1.0, "guest's_Hirshfeld_moment_μB": 0.59, "highest_filled_level": {"over_the_film's_valence_edge_eV": 3.18, "share_on_the_guest": 0.51}, "atoms_within_3.6_Å_of_the_guest_xyz": "H 1.98 0.28 0.50; N 1.09 -0.10 -1.79; N -1.29 -1.74 -0.13; N 0.27 0.26 2.16; N -1.54 0.23 -1.80; Si 1.78 0.86 1.88; H 1.19 -2.64 0.03; Si -0.16 0.14 -2.89; H 2.05 -0.15 -2.07; Si -2.46 -1.09 -1.14; H -2.01 1.12 -1.86; Si -0.24 -3.01 -0.16; Si -1.18 0.48 2.97; N -2.44 -0.52 2.11; H 0.98 2.95 1.33; H -2.70 2.17 0.73; N 1.89 2.59 1.63; H 3.50 0.40 -0.71"}, "cell 4": {"from_its_crystal_eV": -0.13, "film's_bonds_changed": {"broken": {"N–H": 1}, "made": {"Si–H": 1}}, "neighbours_Å": "H 1.96, H 2.08, N 2.15, H 2.16, H 2.29, N 2.31, N 2.44", "guest's_Bader_charge_e": 1.6, "cell's_moment_μB": 1.0, "guest's_Hirshfeld_moment_μB": 0.54, "highest_filled_level": {"over_the_film's_valence_edge_eV": 2.43, "share_on_the_guest": 0.45}, "atoms_within_3.6_Å_of_the_guest_xyz": "H -0.48 0.14 -1.89; H 0.52 1.81 0.89; N 1.34 -1.67 -0.16; H -1.60 1.42 -0.28; H 1.42 1.27 -1.28; N -2.00 -1.02 -0.52; N -0.84 -1.32 1.87; H 2.52 -0.32 1.09; Si -2.76 0.48 0.11; C 2.12 0.58 -1.78; Si 1.86 -1.28 -1.72; Si 1.06 1.35 2.27; C 2.04 -0.20 2.05; Si -1.32 -1.19 -2.32; Si -1.75 -2.30 0.68; Si 0.85 -1.68 2.41; Si -1.65 -0.11 2.99; C 0.49 -2.05 -2.69; Si 1.03 -3.27 0.26; H 3.10 0.78 -1.34"}}}, "+1": {"mean_from_its_crystal_eV": {"r²SCAN": -0.83, "r²SCAN+rVV10": -0.98, "PBEsol": -0.73}, "mean_from_the_free_atom_eV": {"r²SCAN": -4.84, "r²SCAN+rVV10": -5.17, "PBEsol": -5.26, "HSE06": -4.44, "DD-PBE0": -4.45}, "r²SCAN_lowest_sites": {"cell 1": {"from_its_crystal_eV": -0.78, "charge_correction_in_that_eV": 0.32, "film's_bonds_changed": {"broken": {"Si–C": 1, "Si–H": 1, "N–H": 1}, "made": {"Si–H": 2}}, "neighbours_Å": "H 1.99, N 2.13, C 2.19, H 2.22, N 2.49, N 2.51, N 2.52", "guest's_Bader_charge_e": 1.9, "cell's_moment_μB": 0, "lowest_empty_level": {"over_the_film's_valence_edge_eV": 2.46, "share_on_the_guest": 0.63}, "atoms_within_3.6_Å_of_the_guest_xyz": "H -1.22 0.76 -1.38; N 2.00 0.63 0.37; C -0.12 -1.43 -1.66; H -1.12 1.65 0.98; N -2.36 -0.76 0.19; N 0.97 -1.53 1.73; N 1.04 1.25 -1.92; H 0.98 -2.22 0.98; H 0.79 -2.04 -1.60; H -0.90 0.05 2.61; H -2.20 -1.76 0.07; Si -2.54 0.04 -1.34; Si 0.43 -0.09 -2.85; Si 2.40 -0.44 1.61; Si 2.38 1.70 -0.91; H 0.55 2.06 -2.28; C -1.79 -0.45 2.98"}, "cell 2": {"from_its_crystal_eV": -0.96, "charge_correction_in_that_eV": 0.36, "film's_bonds_changed": {"broken": {"Si–N": 1, "N–H": 1}, "made": {"Si–H": 1}}, "neighbours_Å": "N 1.98, N 2.12, N 2.14, N 2.28, H 2.31, H 2.48, C 2.68", "guest's_Bader_charge_e": 1.93, "cell's_moment_μB": 0, "lowest_empty_level": {"over_the_film's_valence_edge_eV": 2.52, "share_on_the_guest": 0.55}, "atoms_within_3.6_Å_of_the_guest_xyz": "N 0.32 1.95 0.12; N 2.09 -0.37 -0.01; N 0.40 0.04 -2.10; N -2.20 0.36 -0.45; H 0.48 -2.18 0.57; C -0.41 -2.09 1.20; H -1.33 -2.00 0.62; C -0.96 0.82 2.36; Si 0.53 1.96 1.79; Si 2.08 -0.48 -1.68; H -0.06 -0.62 -2.72; H -2.79 -0.47 -0.31; Si -0.39 -0.96 2.75; Si -2.43 1.29 1.14; H -1.54 -2.07 -1.67; Si 0.11 1.69 -2.69; N 2.12 1.31 2.17; Si 3.17 0.36 1.10; N -1.40 2.30 -2.13; Si 1.16 3.22 -0.62; H -0.50 -3.08 1.66; H 2.16 -1.87 -2.18"}, "cell 3": {"from_its_crystal_eV": -1.19, "charge_correction_in_that_eV": 0.35, "film's_bonds_changed": {"broken": {"Si–N": 2, "N–H": 1}, "made": {"Si–N": 1, "Si–H": 1}}, "neighbours_Å": "H 2.03, N 2.05, N 2.10, N 2.13, N 2.32, H 2.43", "guest's_Bader_charge_e": 1.94, "cell's_moment_μB": 0, "lowest_empty_level": {"over_the_film's_valence_edge_eV": 2.73, "share_on_the_guest": 0.57}, "atoms_within_3.6_Å_of_the_guest_xyz": "H 1.91 0.47 0.49; N 1.03 0.13 -1.77; N -1.39 -1.57 -0.12; N 0.15 0.56 2.05; N -1.55 0.50 -1.65; H 1.05 -2.19 0.01; Si 1.70 1.13 1.85; Si -0.32 -2.81 -0.17; H 1.99 0.10 -2.06; Si -0.24 0.39 -2.86; Si -2.56 -0.84 -1.12; H -2.05 1.38 -1.75; N -2.52 -0.27 2.09; Si -1.27 0.74 2.95; H 3.43 0.67 -0.71"}, "cell 4": {"charge_correction_in_that_eV": 0.35, "film's_bonds_changed": {"broken": {"N–H": 1}, "made": {"Si–H": 1}}, "neighbours_Å": "H 1.91, N 2.02, H 2.10, H 2.21, N 2.28, N 2.30, H 2.36", "guest's_Bader_charge_e": 1.86, "cell's_moment_μB": 0, "lowest_empty_level": {"over_the_film's_valence_edge_eV": 1.9, "share_on_the_guest": 0.51}, "atoms_within_3.6_Å_of_the_guest_xyz": "H -0.42 0.18 -1.86; N 1.26 -1.56 -0.24; H 0.46 1.83 0.91; H -1.63 1.46 -0.29; N -1.99 -0.96 -0.56; N -0.82 -1.20 1.79; H 1.49 1.36 -1.22; H 2.54 -0.23 1.02; Si 1.85 -1.19 -1.80; C 2.05 -0.12 1.98; Si -2.81 0.53 0.04; C 2.13 0.68 -1.80; Si 1.11 1.44 2.26; Si -1.77 -2.24 0.63; Si -1.31 -1.14 -2.39; Si 0.87 -1.59 2.37; Si 1.01 -3.20 0.20; Si -1.65 -0.02 2.96; C 0.49 -1.97 -2.76; H 3.14 0.85 -1.43; N -0.73 -3.49 0.10"}}}, "+2": {"mean_from_its_crystal_eV": {"r²SCAN": 1.5, "r²SCAN+rVV10": 1.3, "PBEsol": 1.38}, "mean_from_the_free_atom_eV": {"r²SCAN": -2.51, "r²SCAN+rVV10": -2.9, "PBEsol": -3.15, "HSE06": -2.35, "DD-PBE0": -2.39}, "r²SCAN_lowest_sites": {"cell 1": {"from_its_crystal_eV": 1.75, "charge_correction_in_that_eV": 1.28, "film's_bonds_changed": {"broken": {"Si–C": 1}}, "neighbours_Å": "H 2.13, C 2.17, N 2.39, N 2.46, N 2.47, N 2.49", "guest's_Bader_charge_e": 1.78, "cell's_moment_μB": 1.0, "guest's_Hirshfeld_moment_μB": 0.37, "highest_filled_level": {"over_the_film's_valence_edge_eV": -0.6, "share_on_the_guest": 0.32}, "lowest_empty_level": {"over_the_film's_valence_edge_eV": 0.88, "share_on_the_guest": 0.33}, "atoms_within_3.6_Å_of_the_guest_xyz": "H -0.95 1.61 1.02; C -0.20 -1.34 -1.69; H 0.68 -1.86 -1.25; N -2.23 -0.83 0.21; N 2.20 0.94 0.57; N 1.14 1.16 -1.85; N 1.09 -1.48 1.68; H 1.18 -2.20 0.97; Si -2.34 -0.08 -1.37; H -0.78 -0.01 2.60; H -2.07 -1.83 0.12; Si 0.51 -0.10 -2.87; H 2.06 1.74 1.20; H 0.59 1.97 -2.15; Si 2.53 -0.42 1.66; Si 2.53 1.79 -1.01; C -1.68 -0.51 2.99; Si -3.05 -0.46 1.71"}, "cell 2": {"from_its_crystal_eV": 1.66, "charge_correction_in_that_eV": 1.26, "film's_bonds_changed": {"broken": {"Si–N": 1, "Si–C": 1}, "made": {"Si–N": 1}}, "neighbours_Å": "N 2.07, H 2.12, C 2.23, N 2.24, H 2.36, N 2.38", "guest's_Bader_charge_e": 1.9, "cell's_moment_μB": 1.0, "guest's_Hirshfeld_moment_μB": 0.06, "highest_filled_level": {"over_the_film's_valence_edge_eV": -0.74, "share_on_the_guest": 0.04}, "lowest_empty_level": {"over_the_film's_valence_edge_eV": 0.92, "share_on_the_guest": 0.33}, "atoms_within_3.6_Å_of_the_guest_xyz": "N 0.60 -1.67 -1.06; H 1.96 0.43 -0.70; C -1.29 1.21 1.37; N -1.20 0.98 -1.61; H 1.26 1.33 1.49; N -1.71 -1.59 0.45; C 1.82 1.24 -1.45; Si -2.10 1.74 -0.18; Si -0.64 -2.69 -0.50; Si 0.24 1.42 -2.57; Si 0.05 1.93 2.28; H 1.95 2.18 -0.90; H 0.34 -1.90 2.55; Si -3.31 -1.00 -0.20; Si -2.00 -1.88 2.17; Si 2.03 -1.98 -2.06"}, "cell 3": {"from_its_crystal_eV": 1.29, "charge_correction_in_that_eV": 1.25, "film's_bonds_changed": {"broken": {"Si–N": 1}, "made": {"Si–N": 2}}, "neighbours_Å": "N 2.08, H 2.11, N 2.23, N 2.38, N 2.46, N 2.64", "guest's_Bader_charge_e": 1.56, "cell's_moment_μB": 1.0, "guest's_Hirshfeld_moment_μB": 0.65, "highest_filled_level": {"over_the_film's_valence_edge_eV": 0.9, "share_on_the_guest": 0.6}, "lowest_empty_level": {"over_the_film's_valence_edge_eV": 2.23, "share_on_the_guest": 0.47}, "atoms_within_3.6_Å_of_the_guest_xyz": "N 0.56 0.50 1.94; H 2.05 0.49 0.09; N -1.06 -1.86 -0.62; N 1.01 -0.76 -2.02; N -1.31 0.31 -2.06; N -2.05 -0.36 1.62; Si 0.47 -2.31 -1.35; Si 2.04 1.07 1.52; H -1.39 -2.52 0.09; Si -0.92 0.71 2.68; Si -2.33 -1.01 -1.56; H 2.02 -0.70 -2.09; H -1.82 1.17 -2.19; Si -0.02 0.10 -3.24; H 1.50 -2.93 -0.50; H -2.42 2.39 0.38; H 0.17 -2.22 2.75"}, "cell 4": {"from_its_crystal_eV": 1.3, "charge_correction_in_that_eV": 1.31, "film's_bonds_changed": "none", "neighbours_Å": "H 2.02, H 2.22, N 2.29, N 2.32, H 2.32, N 2.37, H 2.60", "guest's_Bader_charge_e": 1.59, "cell's_moment_μB": 1.0, "guest's_Hirshfeld_moment_μB": 0.64, "highest_filled_level": {"over_the_film's_valence_edge_eV": 0.44, "share_on_the_guest": 0.58}, "lowest_empty_level": {"over_the_film's_valence_edge_eV": 1.44, "share_on_the_guest": 0.54}, "atoms_within_3.6_Å_of_the_guest_xyz": "H 0.41 1.84 0.74; H -1.66 1.42 -0.37; N 1.44 -1.73 -0.38; N -1.96 -0.99 -0.75; H 0.66 1.14 -1.91; N -0.97 -1.32 1.71; H 2.42 -0.15 0.96; C 1.85 -0.19 1.88; Si 0.90 1.39 2.15; C 1.64 0.64 -2.07; H 2.31 -1.61 0.14; Si -2.86 0.49 -0.08; Si 1.70 -1.24 -2.03; Si 0.69 -1.70 2.30; Si -1.84 -2.30 0.49; H 2.37 1.15 -1.43; Si -1.56 -1.41 -2.51; Si -1.80 -0.11 2.87; Si 0.93 -3.36 0.09; C 0.27 -2.05 -2.81; C -0.33 0.97 3.41"}}}, "+3": {"mean_from_its_crystal_eV": {"r²SCAN": 3.09, "r²SCAN+rVV10": 2.85, "PBEsol": 2.74}, "mean_from_the_free_atom_eV": {"r²SCAN": -0.92, "r²SCAN+rVV10": -1.35, "PBEsol": -1.79, "HSE06": -0.99, "DD-PBE0": -1.05}, "r²SCAN_lowest_sites": {"cell 1": {"from_its_crystal_eV": 3.39, "charge_correction_in_that_eV": 2.85, "film's_bonds_changed": "none", "neighbours_Å": "N 2.10, N 2.19, N 2.30, N 2.31, H 2.38, H 2.44, N 2.56, H 2.56", "guest's_Bader_charge_e": 1.97, "cell's_moment_μB": 0, "lowest_empty_level": {"over_the_film's_valence_edge_eV": -0.16, "share_on_the_guest": 0.72}, "atoms_within_3.6_Å_of_the_guest_xyz": "N 0.80 -1.13 1.58; N 1.55 0.91 -1.24; N -2.03 -1.09 -0.13; N 1.21 -1.68 -1.01; H 1.12 1.92 0.86; H -0.26 1.41 1.98; N -0.44 -0.40 -2.49; H -1.59 1.90 -0.66; H -2.71 -0.47 0.32; Si -2.07 -0.35 -1.82; C 0.52 2.15 1.75; Si 0.99 -2.61 0.46; Si 2.64 -0.54 -1.08; H 2.08 1.77 -1.06; Si 0.64 0.97 -2.80; C -2.35 1.43 -1.30; Si 0.40 -1.98 -2.59; Si 2.47 -0.63 2.15; Si -2.10 -2.60 0.96; H 0.04 3.11 1.57; Si -0.16 -1.77 3.00; C 3.46 -0.69 0.56"}, "cell 2": {"from_its_crystal_eV": 3.19, "charge_correction_in_that_eV": 2.82, "film's_bonds_changed": {"broken": {"Si–C": 1}, "made": {"Si–N": 1}}, "neighbours_Å": "C 2.09, H 2.15, N 2.27, H 2.37, N 2.38, H 2.50", "guest's_Bader_charge_e": 1.89, "cell's_moment_μB": 0, "lowest_empty_level": {"over_the_film's_valence_edge_eV": 0.07, "share_on_the_guest": 0.74}, "atoms_within_3.6_Å_of_the_guest_xyz": "C -1.37 1.46 0.59; H 1.12 1.62 0.85; N -1.86 -1.25 -0.38; H 0.26 -1.60 1.72; N 0.32 -1.03 -2.12; H 1.70 1.39 -1.20; Si -0.13 2.32 1.54; Si -0.84 -2.25 -1.47; C -0.64 -1.47 2.34; Si -2.20 -1.58 1.33; Si -2.12 1.93 -1.04; Si 0.07 0.62 -3.00; N -1.44 1.23 -2.49; C 1.57 1.53 -2.28; N -0.14 -3.36 -0.31; H 2.74 -0.45 2.13; Si -3.09 1.15 1.23; N -0.07 1.68 3.14"}, "cell 3": {"from_its_crystal_eV": 2.75, "charge_correction_in_that_eV": 2.88, "film's_bonds_changed": {"broken": {"Si–N": 1}, "made": {"Si–N": 2}}, "neighbours_Å": "N 2.01, H 2.08, N 2.19, N 2.35, N 2.35, N 2.58", "guest's_Bader_charge_e": 1.97, "cell's_moment_μB": 0, "lowest_empty_level": {"over_the_film's_valence_edge_eV": 0.12, "share_on_the_guest": 0.7}, "atoms_within_3.6_Å_of_the_guest_xyz": "N 0.56 0.48 1.87; H 2.04 0.42 0.09; N -0.95 -1.88 -0.58; N -1.24 0.32 -1.97; N 1.05 -0.81 -1.94; N -1.99 -0.39 1.60; Si 2.08 1.05 1.51; Si 0.51 -2.41 -1.40; H -1.30 -2.53 0.13; Si -2.28 -1.03 -1.53; Si -0.90 0.68 2.71; H 2.06 -0.73 -2.02; H -1.79 1.15 -2.14; Si 0.02 0.08 -3.20; H 1.51 -2.88 -0.42; H -2.37 2.39 0.39; Si -3.49 0.25 0.79; H 0.24 -2.26 2.79"}, "cell 4": {"from_its_crystal_eV": 3.02, "charge_correction_in_that_eV": 2.85, "film's_bonds_changed": "none", "neighbours_Å": "H 2.01, H 2.18, N 2.19, N 2.21, N 2.25, H 2.40, C 2.60", "guest's_Bader_charge_e": 1.93, "cell's_moment_μB": 0, "lowest_empty_level": {"over_the_film's_valence_edge_eV": -0.29, "share_on_the_guest": 0.64}, "atoms_within_3.6_Å_of_the_guest_xyz": "H 0.34 1.83 0.76; H -1.57 1.45 -0.46; N -0.89 -1.24 1.58; N 1.40 -1.65 -0.46; N -1.87 -0.93 -0.84; H 0.47 1.11 -2.07; C 1.89 -0.13 1.78; H 2.49 -0.08 0.87; C 1.51 0.73 -2.08; H 2.27 -1.51 0.05; Si 1.00 1.46 2.13; H 2.10 1.26 -1.32; Si -2.81 0.54 -0.17; Si 0.77 -1.66 2.23; Si -1.81 -2.27 0.39; Si 1.70 -1.16 -2.12; Si -1.75 -0.04 2.79; Si -1.52 -1.36 -2.64; Si 0.96 -3.32 0.01; C -0.28 1.03 3.32; C 0.30 -1.99 -2.92; N -0.76 -3.50 -0.17"}}}}, "doubts": ["Some of these results are doubtful; see the notes after them."], "notes_on_the_results": {"doubts": ["At charge +2 in cell 4, the film ends 0.07 eV lower in r²SCAN once the guest is taken out again, and that gain isn't counted.", "At charge +3 in cell 4, the film ends 0.07 eV lower in r²SCAN once the guest is taken out again, and that gain isn't counted."]}, "run_times": ["the guest's starting places, by geometry alone, 4 runs: 15 to 16 s each on 4 vCPUs (AMD EPYC).", "relaxations with a learned potential, and not DFT, 32 runs (141 atoms): 7 to 102 s each on one shared H100.", "relaxations at each charge, in r²SCAN at the searches' cutoff, in our DFT code, 4 runs (141 atoms): 112 to 136 s each on one H200.", "relaxations at each charge, in r²SCAN at the searches' cutoff, in our DFT code, 6 runs (141 atoms): 99 to 685 s each on 4 vCPUs (AMD EPYC, AMD EPYC 9755, Intel Xeon).", "single points in r²SCAN, then r²SCAN+rVV10, then PBEsol, with the search for lower states, in our DFT code, 20 runs (140 to 141 atoms): 51 to 358 s each on 8 vCPUs (AMD EPYC, AMD EPYC 9755, Intel Xeon).", "single points in HSE06, then DD-PBE0, with the search for lower states, in our DFT code, 4 runs (140 atoms): 12 to 20 s each on one H200.", "relaxations of the film with the guest taken out, in r²SCAN at the searches' cutoff, in our DFT code, 4 runs (140 atoms): 276 to 593 s each on 4 vCPUs (AMD EPYC, Intel Xeon).", "single points in r²SCAN, with the search for lower states, in our DFT code, 4 runs (140 atoms): 58 to 360 s each on 8 vCPUs (AMD EPYC, Intel Xeon).", "single points in HSE06, then DD-PBE0, with the search for lower states, in our DFT code, 11 runs (141 atoms): 16 to 44 s each on one H100.", "single points in HSE06, then DD-PBE0, with the search for lower states, in our DFT code, 5 runs (141 atoms): 91 to 771 s each on 16 vCPUs (AMD EPYC, Intel Xeon).", "the free atom in r²SCAN, in our DFT code (1 atoms): 70 s on 8 vCPUs (AMD EPYC).", "the free atom in r²SCAN+rVV10, in our DFT code (1 atoms): 98 s on 8 vCPUs (AMD EPYC).", "the free atom in PBEsol, in our DFT code (1 atoms): 54 s on 8 vCPUs (AMD EPYC).", "the free atom in HSE06, in our DFT code (1 atoms): 101 s on 8 vCPUs (AMD EPYC).", "the free atom in DD-PBE0, in our DFT code (1 atoms): 212 s on 8 vCPUs (AMD EPYC).", "the guest's own crystal, relaxed in r²SCAN, in our DFT code (2 atoms): 36 s on 8 vCPUs (AMD EPYC).", "the guest's own crystal, relaxed in r²SCAN+rVV10, in our DFT code (2 atoms): 35 s on 8 vCPUs (AMD EPYC).", "the guest's own crystal, relaxed in PBEsol, in our DFT code (2 atoms): 18 s on 8 vCPUs (AMD EPYC)."]}